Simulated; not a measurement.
{"formula": "Sr5Pd2Zn5", "space_group": "C2/m", "property": "electric field gradients and quadrupole couplings", "method": {"name": "r²SCAN", "program": "our DFT code", "known_error": "In our tests on 74 crystals, 83 quadrupole couplings of various elements lay typically 10% from the measured ones, and within 25% four times in five, though small ones can be far off."}, "notes": ["The gradients are for atoms at rest. Vzz is the tensor's principal value of largest size. A coupling is the size of eQVzz/h, for the isotope's tabulated quadrupole moment Q (Stone, IAEA, INDC(NDS)-0833, 2021). A site's number counts its element's sites in the structure's order.", "The gradient at Pd is what is left of large parts that cancel. In our repeats of gradients over 0.3 × 10²¹ V/m² that passed our other checks, our DFT code's and VASP's sizes differed by over a quarter at 3 of 36 sites of Pd and 12 of 55 of Pt."], "caution": "Some of these results are doubtful; see the notes after them.", "values": {"sites": {"Sr1": {"Vzz_1e21_V_per_m2": 3.83, "asymmetry": 0.74, "isotope": "87Sr", "quadrupole_coupling_size_MHz": 28.2, "highest_NQR_line_MHz": 4.49}, "Sr2": {"Vzz_1e21_V_per_m2": 5.12, "asymmetry": 0.43, "isotope": "87Sr", "quadrupole_coupling_size_MHz": 37.7, "highest_NQR_line_MHz": 6.19}, "Sr3": {"Vzz_1e21_V_per_m2": -3.83, "asymmetry": 0.69, "isotope": "87Sr", "quadrupole_coupling_size_MHz": 28.2, "highest_NQR_line_MHz": 4.52}, "Pd": {"Vzz_1e21_V_per_m2": 5.95, "asymmetry": 0.14, "isotope": "105Pd", "quadrupole_coupling_size_MHz": 94.9, "highest_NQR_line_MHz": 28.4}, "Zn1": {"Vzz_1e21_V_per_m2": -2.78, "asymmetry": 0.72, "Vzz_axis": "towards a neighbouring Zn", "isotope": "67Zn", "quadrupole_coupling_size_MHz": 8.2, "highest_NQR_line_MHz": 2.27}, "Zn2": {"Vzz_1e21_V_per_m2": 6.09, "asymmetry": 0.22, "Vzz_axis": "at 87° to its shortest bond (to Pd)", "isotope": "67Zn", "quadrupole_coupling_size_MHz": 18.0, "highest_NQR_line_MHz": 5.34}, "Zn3": {"Vzz_1e21_V_per_m2": -5.35, "asymmetry": 0.18, "Vzz_axis": "towards a neighbouring Pd", "isotope": "67Zn", "quadrupole_coupling_size_MHz": 15.8, "highest_NQR_line_MHz": 4.71}}}, "structure": {"cell": {"a": 16.315, "b": 4.339, "c": 12.001, "beta": 129.04}, "sites": [["Sr", "2a", 0, 0, 0], ["Sr", "4i", 0.3009, 0, 0.4137], ["Sr", "4i", 0.3785, 0, 0.1791], ["Pd", "4i", 0.3911, 0, 0.7376], ["Zn", "2c", 0, 0, 0.5], ["Zn", "4i", 0.0651, 0, 0.3307], ["Zn", "4i", 0.295, 0, 0.8433]], "relaxed_in": "r²SCAN", "starting_structure": "a calculated one from the Alexandria database"}, "ground_state": {"method": "r²SCAN", "program": "our DFT code", "energy_above_hull_meV_per_atom": 39, "magnetic_order": "none"}, "notes_on_the_results": {"notes": ["At Sr1, Sr2, Sr3 and Pd, a coarser mesh of k-points may change the gradient by up to a quarter, or by 0.04 × 10²¹ V/m² where it is small."]}, "run_times": {"this_property": ["Our DFT code, r²SCAN single point with electric field gradients, 2 runs (12 atoms): 18 s (300 k-points) and 29 s (648 k-points) on 16 vCPUs (AMD EPYC)."]}}